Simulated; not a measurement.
{"formula": "RbLiUBr5", "space_group": "C2/c", "property": "Bader charges", "method": {"name": "r²SCAN+U (U = 1 eV on uranium), with Bader's analysis of the density", "program": "our DFT code", "known_error": "In our tests on over 100 crystals, our DFT code's and VASP's mean charges of an element differed by 0.01 e in the median, and by about 0.3 e at most, in perchlorates, where our DFT code's match a calculation with all the electrons."}, "notes": ["Sites are numbered by element in the order of the structure's list, and are given only where an element's atoms differ by 0.05 e or more.", "A Bader charge is not an oxidation state: in a salt it's usually smaller, and in an alloy it also counts how the atoms share the space.", "Our own script averages the atoms' charges, and gives any maximum of the density on a bond between two like atoms of a non-metal or metalloid to those atoms.", "The values leave out spin–orbit coupling.", "The remaining notes are on the crystal's structure and ground state.", "The ground state's moments on uranium are the spins alone, without the orbital moments that spin–orbit coupling brings. The real moments on uranium, and their order, may be quite different, or they may vanish.", "In our tests on UO₂, CeO₂ and CeF₃, the gap in r²SCAN+U was about 1 to 3 eV too narrow (against the measured gaps in Chen and Kaltsoyannis, J. Phys. Chem. C 126, 11426, 2022; Lukens et al., Chemical Science, 2023; and Itoh et al., Journal of Luminescence, 2009).", "With spin–orbit coupling a gap in r²SCAN+U is usually too narrow, so it needn't be nearer the real one than the gap without.", "r²SCAN+U can choose the wrong magnetic order, or give one to a crystal that really has none."], "caution": "The crystal's structure or ground state is in some doubt; see the notes after the results.", "structure": {"cell": {"a": 9.456, "b": 12.898, "c": 10.715, "beta": 112.47}, "sites": [["Rb", "4e", 0, 0.3568, 0.25], ["Li", "4e", 0, 0.69, 0.25], ["U", "4a", 0, 0, 0], ["Br", "4e", 0, 0.0914, 0.25], ["Br", "8f", 0.1178, 0.2016, 0.6181], ["Br", "8f", 0.1863, 0.4289, 0.9339]], "relaxed_in": "r²SCAN+U (U = 1 eV on uranium)", "starting_structure": "a calculated one from the Alexandria database"}, "values": {"mean_charges_e": {"Rb": 0.88, "Li": 0.9, "U": 2.04, "Br": -0.76}, "charges_of_unlike_sites_e": {"Br1": -0.71, "Br2": -0.78, "Br3": -0.78}, "mean_basin_volumes_Å3": {"Rb": 30.9, "Li": 4.0, "U": 22.9, "Br": 45.6}}, "ground_state": {"method": "r²SCAN+U", "program": "our DFT code", "energy_above_hull_meV_per_atom": 41, "magnetic_order": "ferromagnetic", "kind_of_order_is_decided_in_this_method": false}, "notes_on_the_results": {"notes": ["The basins leave out 5% of the cell, where the density is under 0.001 electrons per bohr³.", "The remaining notes are on the crystal's structure and ground state.", "The magnetic order is undecided, since the lowest states are too close to rank with confidence."]}, "run_times": {"this_property": ["Our DFT code, r²SCAN+U single point with Bader charges (16 atoms, 96 k-points, spin-polarised): 89 s on 16 vCPUs (Intel Xeon)."]}}